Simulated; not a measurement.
{"formula": "Mn7Al12", "space_group": "P-1", "property": "magnetic moments under pressure", "method": {"name": "r²SCAN, from cells of slightly less and more volume with the shape and atoms relaxed, at 0 K", "program": "dft", "known_error": "In our tests of r²SCAN on three strongly magnetic metals, the net moment's fall with pressure was within 12% of the measured one in two of them, but three times too small in YFe₂, and in 29 crystals whose d ln m/d ln V was 1 or more, another meta-GGA found no magnetic order in half, and typically differed by a factor of two in the rest."}, "notes": ["r²SCAN can give V, Cr or Mn moments that are too large, or that the real metal lacks, and may then make it far too soft. In one test, on ten metals in which a third or more of the atoms were of those elements and had at least 1 μB, three bulk moduli were 24 to 43% below the measured ones, and the rest within 18%.", "The remaining notes are on the crystal's structure and ground state.", "A non-collinear magnetic order, of which none was calculated, may be lower.", "r²SCAN can give a metal moments that are too large, or that the real one lacks, and can choose the wrong order.", "r²SCAN's large moments on Mn made several metals' volumes over 5% too large in our tests."], "structure": {"cell": {"a": 4.931, "b": 6.551, "c": 8.937, "alpha": 87.98, "beta": 74.37, "gamma": 83.13}, "sites": [["Mn", "1a", 0, 0, 0], ["Mn", "2i", 0.1355, 0.1577, 0.4191], ["Mn", "2i", 0.1725, 0.4729, 0.5912], ["Mn", "2i", 0.2228, 0.3437, 0.8804], ["Al", "2i", -0.0061, 0.7028, 0.8262], ["Al", "2i", 0.0443, 0.1178, 0.7093], ["Al", "2i", 0.3128, 0.663, 0.0364], ["Al", "2i", 0.4036, 0.8133, 0.4693], ["Al", "2i", 0.407, 0.4504, 0.2969], ["Al", "2i", 0.483, 0.0187, 0.1627]], "relaxed_in": "r²SCAN", "starting_structure": "a guess, made by putting other elements into another crystal's structure, and relaxing or resizing it with learned potentials"}, "values": {"log_moment_slope_with_log_volume": 1.36, "hydrostatic_bulk_modulus_GPa": 95.7}, "ground_state": {"method": "r²SCAN", "program": "dft", "energy_above_hull_meV_per_atom": 57, "magnetic_order": "antiferromagnetic"}, "notes_on_the_results": {"notes": ["With 2% less and more volume (steps of 0.02 in ln V), and the shape and atoms relaxed, in the same magnetic order, the pressure changes by +2.00 and −1.83 GPa, which is a bulk modulus of 95.7 GPa. Each 1% of volume changes a by 0.35%, b by 0.32% and c by 0.33%, and the angles too.", "The integral of the spin density's size, which is 1.20 μB per atom, changes by −2.77% when squeezed and by +2.67% when stretched, so d ln m/d ln V is 1.36."]}, "run_times": {"this_property": ["r²SCAN relaxation in a fixed cell, 9 runs (38 atoms, 180 k-points, spin-polarised): from 1.9 min (2 steps) to 3.0 min (4 steps) on 16 vCPUs (AMD EPYC), summing to 22 min."]}}